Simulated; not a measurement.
{"formula": "LiVPO4", "space_group": "Cmcm", "property": "lattice thermal conductivity", "of": {"temperature_K": 600}, "method": {"name": "the phonons' Boltzmann equation with three-phonon, four-phonon and isotope scattering but none by spins, and wave-like tunnelling between branches, on forces from r²SCAN+U", "program": "The DFT code, phono3py 4.13 and FourPhonon 1.3, with our own scripts for the force constants", "known_error": "In our test of r²SCAN near 300 K on 7 crystals with such strongly damped phonons, it was typically a factor of 1.4 from the measured value, and mostly too low. None of those was a metal or a magnet, or held hydrogen."}, "notes": ["The crystal is taken as perfectly ordered, and any mixing of its elements on one kind of site, as in a solid solution, would usually lower the conductivity, and greatly if their masses differ widely.", "The conductivity is a mean over directions, for the perfect lattice as it is at 0 K, whether or not that survives to this temperature.", "The force constants were fitted to the forces in 50 randomly displaced supercells, with Born charges found by perturbation theory with PBEsol+U, on the crystal as relaxed in that, with a U of 2.4 eV on V.", "The strongest bonds set the cubic forces' share, which says little of a loosely held atom.", "The carriers' medians are weighted by the heat that each mode carries, and that of the free path needn't be the product of the other two. These medians follow whichever modes still carry the heat, so more scattering can raise them.", "Branches are counted from the lowest at each wavevector.", "The phonons' mesh has 630 wavevectors, and a listed mode's share of the heat is that of all its equivalent wavevectors together. The modes nearest Γ also stand for the longer waves that the mesh misses, so their shares, and those of the lowest frequencies, depend on the mesh.", "Tunnelling between branches is in the conductivity, and is left out of the shares of the heat and of the medians.", "An element's sites are numbered in the order in which the structure lists them.", "The heat capacity and the diffusivity too are the vibrations' alone.", "Wavevectors q are in the reciprocal axes of the conventional cell. After ≡ comes the shortest equivalent one.", "The remaining notes are on the crystal's structure and ground state.", "In our tests on oxides, the gap in r²SCAN with a U missed measured ones by 0.5 eV on average, and was about as often too wide as too narrow.", "r²SCAN+U can choose the wrong magnetic order, or give one to a crystal that really has none."], "caution": "Some of these results are doubtful; see the notes after them.", "values": {"conductivity_W_per_m_K": 6.9, "conductivity_by_axis_W_per_m_K": {"a": 7.2, "b": 6.4, "c": 7.1}, "isotopically_pure_conductivity_W_per_m_K": 6.9, "conductivity_in_100_nm_grains_W_per_m_K": 5.4, "conductivity_by_axis_within_one_100_nm_grain_W_per_m_K": {"a": 5.7, "b": 4.8, "c": 5.8}, "frequency_below_which_heat_is_carried_in_100_nm_grains_cm-1": {"50%": 121, "90%": 255}, "percent_of_heat_by_the_lowest_three_branches_in_100_nm_grains": 70, "lattice_thermal_diffusivity_mm2_per_s": 1.9, "isochoric_heat_capacity_MJ_per_m3_K": 3.59, "heat_carriers": {"median_free_path_nm": 16, "median_speed_km_per_s": 3.9, "median_lifetime_ps": 3.8, "percent_of_heat_capacity_that_carries_half_the_heat": 1.3}, "frequency_below_which_heat_is_carried_cm-1": {"50%": 100, "90%": 214}, "percent_of_heat_by_frequency_cm-1": {"0 to 50": 16, "50 to 100": 33, "100 to 150": 26, "150 to 200": 13, "200 to 250": 4, "250 to 300": 2, "300 to 350": 2, "over 350": 4}, "percent_of_heat_by_branch": {"1": 31, "2": 25, "3": 21, "4": 6, "5": 3, "6": 2, "7 to 42": 13}, "modes_that_carry_the_most_heat": [{"branch": 1, "at": "q = (1/9, 0, 0)", "equivalent_wavevectors": 2, "frequency_cm-1": 25, "speed_km_per_s": 3.7, "lifetime_ps": 75, "percent_of_heat": 2.4}, {"branch": 1, "at": "q = (0, 1/5, 0)", "equivalent_wavevectors": 2, "frequency_cm-1": 30, "speed_km_per_s": 3.8, "lifetime_ps": 52, "percent_of_heat": 2.2}, {"branch": 3, "at": "q = (1/9, 1/5, 0)", "equivalent_wavevectors": 4, "frequency_cm-1": 77, "speed_km_per_s": 7.2, "lifetime_ps": 8.9, "percent_of_heat": 2.1}, {"branch": 3, "at": "q = (1/9, 0, 0)", "equivalent_wavevectors": 2, "frequency_cm-1": 57, "speed_km_per_s": 8.3, "lifetime_ps": 12, "percent_of_heat": 1.9}, {"branch": 2, "at": "q = (0, 1/5, 1/7)", "equivalent_wavevectors": 4, "frequency_cm-1": 48, "speed_km_per_s": 4.2, "lifetime_ps": 21, "percent_of_heat": 1.9}, {"branch": 1, "at": "q = (0, 0, 1/7)", "equivalent_wavevectors": 2, "frequency_cm-1": 33, "speed_km_per_s": 4.3, "lifetime_ps": 33, "percent_of_heat": 1.8}, {"branch": 2, "at": "q = (0, 1/5, 0)", "equivalent_wavevectors": 2, "frequency_cm-1": 34, "speed_km_per_s": 4.2, "lifetime_ps": 35, "percent_of_heat": 1.8}, {"branch": 3, "at": "q = (0, 1/5, 0)", "equivalent_wavevectors": 2, "frequency_cm-1": 65, "speed_km_per_s": 7.9, "lifetime_ps": 9.1, "percent_of_heat": 1.7}], "heat_capacity_weighted_anharmonic_linewidth_percent_of_frequency": 5.0, "that_linewidth_without_four_phonon_scattering_percent": 3.3, "cubic_forces_at_classical_thermal_displacements_percent_of_harmonic": 21, "four_phonon_percent_of_heat_carrying_phonons_scattering": 14, "tunnelling_percent_of_conductivity": 10}, "structure": {"cell": {"a": 5.535, "b": 8.382, "c": 6.09}, "sites": [["Li", "4c", 0, 0.336, 0.25], ["V", "4a", 0, 0, 0], ["P", "4c", 0, 0.6469, 0.25], ["O", "8f", 0, 0.2512, 0.5435], ["O", "8g", 0.2231, 0.5317, 0.25]], "relaxed_in": "r²SCAN+U (U = 1 eV on V)", "starting_structure": "a calculated one from the Alexandria database"}, "ground_state": {"method": "r²SCAN+U", "program": "dft", "energy_above_hull_meV_per_atom": 0, "magnetic_order": "antiferromagnetic"}, "notes_on_the_results": {"notes": ["The forces are those of the antiferromagnetic state that was calculated, at 0 K. Its spins then have less symmetry than the crystal, so the fit averages the force constants over their domains, and misses the harmonic forces by 0.4%. Heat that the spins carry is left out, and so is their scattering of phonons. That scattering would lower the lattice's part, above all where the spins are disordered. In our test at 300 K, MnF₂, MnO and MnTe, and NiO and Fe₂O₃ with a U, came out at 0.7 to 1.4 times their measured conductivities, but Cr₂O₃ at 3.4 times.", "The conductivity would be 17% higher without four-phonon scattering, and unchanged in the relaxation-time approximation.", "Our own correction for the longest sound waves, which phono3py's mesh samples poorly, gives 11% of the conductivity.", "The grains' walls are taken to scatter every phonon. The conductivity in grains includes 0.67 W/(m K) of tunnelling, which was calculated again with the walls' scattering added to the modes' widths. The values by axis within one grain include tunnelling.", "Tunnelling isn't calculated again for the mean values without four-phonon scattering and with one isotope of each element, but is held at 0.67 W/(m K).", "By the fitted force constants, the lowest optical mode at Γ is 138 cm⁻¹, moving the atoms mostly along c, with 58% of its kinetic energy on O (57% on O1), 29% on P and 12% on Li; and the lowest mode of the waves that double the cell, at the zone-boundary point q = (1, 0, 0) ≡ (0, 1, 0), is 119 cm⁻¹, moving the atoms mostly along a, with 47% of its kinetic energy on V, 32% on O (32% on O2) and 12% on Li. A mode can be low because its atoms are heavy, so these shares needn't show which atom is held most loosely.", "At 600 K its phonons are strongly damped. Heat then also shifts their frequencies, which is left out, and can change the value by a third or more.", "A separate calculation of its harmonic spectrum, by frozen waves, found no imaginary mode at its own wavevectors."]}, "run_times": {"this_property": ["Drawing of randomly displaced supercells: 5 s on 4 vCPUs (Intel Xeon).", "r²SCAN+U single point, 54 runs (spin-polarised): from 10 s (84 atoms, 4 k-points) to 82 s (140 atoms, 6 k-points) on 16 vCPUs, summing to 30 min.", "PBEsol+U single point (28 atoms, 36 k-points, spin-polarised): 21 s on 4 vCPUs (Intel Xeon).", "PBEsol+U single point (28 atoms, 140 k-points, spin-polarised): 16 s on 16 vCPUs (Intel Xeon).", "PBEsol+U relaxation (28 atoms, 36 k-points, spin-polarised, 6 steps): 17 s on 16 vCPUs (Intel Xeon).", "PBEsol+U single point with band energies, 2 runs (28 atoms, 140 k-points, spin-polarised): 9 s (bands at 10 k-points) and 23 s (bands at 65 k-points) on 16 vCPUs (AMD EPYC).", "PBEsol+U DFPT permittivity and Born charges with their ground state (28 atoms, 36 k-points, further k-points of its own for the field's response, spin-polarised): 65 s on 16 vCPUs (Intel Xeon).", "phono3py and FourPhonon, phonon Boltzmann transport with three-phonon scattering and randomly sampled four-phonon processes, after a fit of force constants to given forces (14 atoms, 630 three-phonon q-points): 4.9 min on 16 vCPUs (AMD EPYC).", "Together these used 10 vCPU-hours."]}}